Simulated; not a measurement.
{"formula": "Eu3RuO7", "space_group": "Cmcm", "property": "orbital make-up of the electronic states", "method": {"name": "r²SCAN, with Löwdin's projections of the states", "program": "our DFT code", "known_error": "In our tests on 61 crystals, our DFT code and VASP agreed within 0.05 eV on a centre and 1 point on a share nine times in ten, but another choice of orbitals often changes a share by 10 to 60% of itself, and typically moves a centre by 0.1 eV, or by 0.3 for an early metal's d and 0.7 for a metal's p."}, "notes": ["Our DFT code projects the states on free atoms' orbitals, made orthogonal by Löwdin's method, and our own script averages over energy, so counts and shares are approximate.", "A shell's centre is the mean energy of the middle 80% of its filled states, over all its element's atoms, and its marks are the means around their 10% and 90% points. Its count includes its share of the bonds, so a formally empty shell has one too.", "What a shell has below the lowest energy that is counted, as in the 2s bands of N, O and F, is left out, so its count can be short.", "Energies are from the valence-band top, and states are counted down to −12 eV. A shell may have gaps between its marks, so its centre is a mean and needn't be a level. Weight in a distant band can pull a mark far out, and the centre too.", "The shares of the highest filled and the lowest empty state are means over any states that are degenerate with them. Those within 0.3 eV can differ, since a flatter band nearby can outweigh that state.", "The rest of the states lies in shells that aren't named, such as most elements' outer s, or in no orbital, as between the atoms. Most metals' empty p shells aren't projected on, so their neighbours' counts and shares take in part of that weight.", "The d shell of Eu is wide enough to take in part of the neighbours' states, so its weight in the filled states can be too high.", "These states are calculated without spin–orbit coupling, which would split Eu 4f.", "The remaining notes are on the crystal's structure and ground state.", "r²SCAN puts Eu's filled 4f levels too high, which narrows the gap of a compound of divalent Eu or closes it, and its volume can be 5% too small. It also binds trivalent Eu too weakly, by about 0.6 eV for each Eu atom beyond its usual error, in our test against measurement.", "Beside the open 4f shell of trivalent Ce, Eu or Yb, the gap in r²SCAN usually opens at the 4f levels, and was 4 to 8 times too narrow in our tests on five oxides.", "r²SCAN can choose the wrong magnetic order, or give one to a crystal that really has none."], "caution": "The crystal's structure or ground state is in some doubt; see the notes after the results.", "values": {"filled_shells": {"Eu 5d": {"electrons_per_atom": 1.1, "centre_eV": -3.08, "lower_mark_eV": -5.0, "upper_mark_eV": -1.4}, "Eu 4f": {"electrons_per_atom": 6.2, "centre_eV": -0.99, "lower_mark_eV": -2.0, "upper_mark_eV": -0.3}, "Ru 4d": {"electrons_per_atom": 5.5, "centre_eV": -4.13, "lower_mark_eV": -6.2, "upper_mark_eV": -0.4}, "O 2p": {"electrons_per_atom": 4.8, "centre_eV": -2.64, "lower_mark_eV": -5.0, "upper_mark_eV": -1.0}}, "shares_within_0.3_eV_of_the_valence_band_top_percent": {"Eu 4f": 50, "O 2p": 32, "Ru 4d": 14, "Eu 5d": 2, "the rest": 2}, "shares_within_0.3_eV_of_the_conduction_band_bottom_percent": {"Eu 4f": 80, "O 2p": 16, "Ru 4d": 1, "Eu 5d": 1, "the rest": 2}, "shares_of_the_highest_filled_state_percent": {"O 2p": 40, "Ru 4d": 28, "Eu 4f": 28, "Eu 5d": 2, "the rest": 3}, "shares_of_the_lowest_empty_state_percent": {"Eu 4f": 85, "O 2p": 12, "Eu 5d": 1, "the rest": 3}}, "structure": {"cell": {"a": 10.734, "b": 7.251, "c": 7.468}, "sites": [["Eu", "4a", 0, 0, 0], ["Eu", "8g", 0.2261, 0.3017, 0.25], ["Ru", "4b", 0, 0.5, 0], ["O", "4c", 0, 0.4172, 0.25], ["O", "8g", 0.1309, 0.0279, 0.25], ["O", "16h", 0.1263, 0.3118, 0.539]], "relaxed_in": "r²SCAN", "starting_structure": "a measured one from the Crystallography Open Database"}, "ground_state": {"method": "r²SCAN", "program": "our DFT code", "energy_above_hull_meV_per_atom": 0, "magnetic_order": "antiferromagnetic"}, "notes_on_the_results": {"notes": ["The remaining notes are on the crystal's structure and ground state.", "Its Eu has a moment of about 6 μB, which marks it as trivalent, or nearly so. The real trivalent ion has no moment in its ground state, since its orbital moment, which is left out here, cancels its spin. r²SCAN also puts its one empty majority-spin 4f level at or just above the Fermi level, which closes any real gap or makes it far too narrow.", "The ground state leaves out spin–orbit coupling, which is strong on Ru, and can change or remove the moments, and with them the order and any gap."]}, "run_times": {"this_property": ["Our DFT code, r²SCAN single point with density of states (44 atoms, 48 k-points, 384-point k-mesh for the density of states, spin-polarised): 20 min on 16 vCPUs (AMD EPYC)."]}}